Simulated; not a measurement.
{"film": "amorphous In–Ga–Zn oxide (In:Ga:Zn = 4:2:3)", "defect": "one added H", "method": "Plane-wave PAW DFT in VASP 6.6.1, with the potentials In_d, Ga_d_GW, Zn, O and H, at 450 eV, in a periodic amorphous cell of about 72 metal atoms, made self-consistent at the one k-point (¼, ¼, ¼). Each run begins with a rough one in PBEsol, which in a charged cell gives a BRMIX warning, as it starts from neutral atoms. Every run is a single point at a structure that r²SCAN relaxed in our DFT code, in a cell that a learned potential had quenched. A defect's structure is a minimum from a search about one site. It needn't be the lowest there, nor its charge the stable one. The cell has one defect for about 100 O, and a uniform background cancels any charge. Its O are matched to the perfect film's by the least movement, which also names any vacant site, and a distance from the defect is from the nearest of that site and its H. r²SCAN and LAK are meta-GGAs, and HSE06 is a screened hybrid. A shift is a core electron's binding energy, as XPS sees it, less its element's mean in the perfect cell. An initial-state shift has no hole, and is that of the depth of r²SCAN's 1s level, for the metals too. A shift with the hole comes from the cost in total energy of taking an electron from one atom's O 1s, In 3d, Ga 2p or Zn 2p shell and out of the cell, while the valence electrons relax, without spin, and the atoms and the other core electrons are held. That cost less the 1s level's depth is set against its mean over eight O, or two atoms of that metal, drawn at random from the perfect cell, and the difference is added to the initial-state shift. A defect's cell is aligned with the perfect one on the levels of the half of the atoms that lie furthest from the defect. The atoms described are any hydroxyl's O, the nearest metal to any H on metal and, where electrons are trapped, the nearby metal or pair of metals whose spheres gain most s electrons in r²SCAN. Beside an H, those must also match the metals that hold the electrons in our DFT code. If that leaves no O or no metal, the most changed one is added, which is that within 4 Å whose 1s level the defect moves most, up or down. In, Ga and Zn count as bonded to O within 2.65, 2.35 and 2.5 Å, and to H within 2.45, 2.2 and 2.25, and H to O within 1.3.", "film's_making": "The film is modelled by 6 cubic, periodic and stoichiometric cells of 168 atoms, with no surface and no hydrogen of their own. A learned potential cooled each from a melt, at 10 K/ps from 1,900 to 700 K, at no pressure. 2 more of this film's cells were dropped for beginning to crystallise. r²SCAN relaxed the cells to zero pressure, though a cube keeps a shear stress of about 1 GPa, and aged them: it put a vacancy (neutral, and +2) or a proton at each O, or a hydride beside each metal atom, relaxed, undid that and relaxed again, and kept any form that was over 0.04 eV lower with no O–O or metal–metal bond. A wider search can still find lower ones. A sputtered or ALD film isn't made so, and its structure may differ.", "known_errors": "An initial-state shift can have the wrong sign beside a defect: in our first 450 or so defects, r²SCAN's hole added 0.4 to 1.0 eV at a hydroxyl, and took 0.3 to 1.0 eV from a metal with trapped electrons, 0.2 ± 0.1 from a hydride's metal and 0.1 ± 0.2 from an O beside a vacancy. Beside a charged defect that was alone, with no free carriers, the shifts would be roughly 0.2 eV higher for each positive charge and lower for each negative one, which can be 100% of them, and that isn't added. The few drawn atoms leave the zero of the shifts with a hole unsure by about 0.04 eV, or 8% of a shift of 0.5 eV. In five defects' cells, a cutoff of 600 eV or four k-points moved r²SCAN's shifts by at most 0.01 eV, or 2% of their mean size. Between gases, such shifts were within about 5% of those of PySCF with all electrons, though each metal had only two or three gases. No larger cell was tried, and no second code has repeated a film.", "lab_check": "Against hydroxyls' measured O 1s shifts in eight crystalline hydroxides and oxyhydroxides, r²SCAN's were 14% (0.16 eV) off on average, mostly too small, which passes our bar of 25%. LAK's and HSE06's were 12% off. In amorphous InGaZnO₄, ZnGa₂O₄ and ZnAl₂O₄, seven separations of O 1s from a metal's line, less the same in that metal's own oxide, were 92% (0.23 eV) off in r²SCAN, which misses that bar, though the sources themselves scatter by 0.1 to 0.3 eV. The shifts of metal–metal bonds in GaSe and InSe had the right sign and were 33% too small, but are too few for a test. No shift at a vacancy or a hydride was checked.", "series": "XPS shifts: added H atoms in amorphous In–Ga–Zn oxide (In:Ga:Zn = 4:2:3)", "cell": {"name": "cell 3, site 123", "atoms_with_no_defect": "In32 Ga16 Zn24 O96", "side_Å": 13.0, "film's_density_g/cm³": 6.04}, "charge": "+1", "hydrogen_is": "a hydroxyl", "atoms_within_4_Å_of_the_defect_or_described_below,_by_their_numbers_in_this_cell,_xyz_in_Å": "H 168: 0.00 0.00 0.00; O 101: -0.27 0.53 -0.82; O 156: 0.71 -0.93 0.94; Zn 61: -0.83 -0.31 2.29; Zn 63: -1.24 -1.35 -1.68; In 25: 1.47 1.45 -1.47; O 72: -2.20 0.66 1.29; Ga 33: 2.21 -0.12 1.67; Ga 38: 0.22 -2.67 0.76; O 91: 2.36 -0.76 -1.63; O 88: 0.69 0.83 2.79; In 1: -2.02 1.61 -1.54; O 104: -1.30 -2.70 -0.33; O 142: 2.62 1.40 0.60; O 123: -2.88 -0.30 -1.50; O 74: -0.19 -1.25 -3.22; Zn 49: -3.43 -0.50 0.37; O 107: -0.91 -2.51 2.27; O 150: -0.16 2.07 -2.87; Ga 46: 1.64 -1.56 -3.09; O 122: 1.39 3.56 -0.66; O 139: 3.49 -1.44 0.95; Ga 41: 2.14 3.19 1.02; O 82: -2.10 3.36 -0.48", "about_this_form": ["The perfect film here is a lower form of the cell, to which the search for this defect led, though the drawn atoms are the first form's."], "atoms": [{"line": "O 1s of atom 101", "is": "a hydroxyl's O", "neighbours_(and_how_many_O_each_metal_has)": "In at 2.08 Å (6 O), In at 2.18 Å (5 O), Zn at 2.27 Å (5 O); H at 1.010 Å", "from_the_defect_Å": 1.01, "in_the_perfect_film": "Zn at 2.02 Å (4 O), In at 2.06 Å (6 O), Zn at 2.07 Å (4 O), In at 2.14 Å (5 O)", "moved_from_there_Å": 0.25, "initial-state_shift_in_r²SCAN_eV": 0.41, "of_which_the_change_from_the_perfect_film_eV": 0.47, "shift_with_the_hole_eV": {"r²SCAN": 0.79, "LAK": 0.87, "HSE06": 0.8}}, {"line": "Ga 2p of atom 38", "is": "the most changed metal within 4 Å", "neighbours": "O at 1.79, 1.81, 1.87 and 1.88 Å; nearest metal Ga at 2.94 Å", "from_the_defect_Å": 2.78, "in_the_perfect_film": "O at 1.80, 1.80, 1.83 and 1.88 Å; nearest metal Ga at 2.96 Å", "moved_from_there_Å": 0.11, "initial-state_shift_in_r²SCAN_eV": 0.1, "of_which_the_change_from_the_perfect_film_eV": 0.46, "shift_with_the_hole_eV": {"r²SCAN": 0.09, "LAK": 0.06, "HSE06": 0.12}}], "other_atoms_within_4_Å": {"columns": "the atom (and its neighbours), its distance from the defect in Å, its initial-state shift in r²SCAN, and the change in that from the perfect film, in eV", "rows": ["O 156 (Ga2Zn) 1.50 -0.08 0.32", "Zn 61 (5 O, was 4 O) 2.46 0.09 0.18", "Zn 63 (5 O, was 4 O) 2.48 -0.06 0.13", "In 25 (6 O) 2.53 0.34 0.08", "O 72 (GaZn2) 2.64 0.10 0.05", "Ga 33 (5 O) 2.77 -0.03 0.09", "O 91 (InGa2) 2.97 0.03 0.04", "O 88 (InGaZn2) 2.99 -0.31 0.10", "In 1 (5 O) 3.01 0.73 0.16", "O 104 (InGaZn) 3.01 0.12 0.21", "O 142 (InGa2Zn) 3.03 0.79 0.06", "O 123 (InZn3) 3.26 0.27 0.13", "O 74 (In2GaZn) 3.45 -0.04 0.09", "Zn 49 (4 O) 3.49 0.29 0.06", "O 107 (InGa2Zn, was InGa2) 3.50 0.17 0.62", "O 150 (In3Ga) 3.54 0.59 0.06", "Ga 46 (4 O) 3.83 0.08 0.02", "O 122 (InGaZn2) 3.87 0.26 0.03", "O 139 (InGa2) 3.89 -0.18 -0.02", "Ga 41 (4 O) 3.98 0.07 -0.08", "O 82 (InGaZn) 3.99 0.12 0.08"]}, "initial-state_shifts_in_r²SCAN_of_the_cell's_95_O_other_than_a_hydroxyl's": {"mean_change_from_the_perfect_film_of_the_13_within_4_Å_eV": 0.14, "greatest_eV": {"here": 0.93, "at_the_same_sites_in_the_perfect_film": 0.92}, "number_over_+0.8_eV": {"here": 1, "at_the_same_sites_in_the_perfect_film": 1}}, "rough_addition_to_the_shifts_beside_the_defect_if_it_were_alone,_with_no_background_or_free_carriers,_as_a_point_charge_in_the_film's_calculated_static_permittivity_eV": 0.2, "mean_seconds_for_one_hole_on_16_vCPUs,_with_the_last_two_starting_from_r²SCAN's_orbitals": {"the start in PBEsol": 270, "r²SCAN": 431, "LAK": 624, "HSE06": 2952}, "run_times": ["r²SCAN ground state, with core levels and field gradients, in VASP, 2 runs (168 to 169 atoms): 568 to 749 s each on 16 vCPUs (Intel Xeon).", "single points with a core hole in r²SCAN, then LAK, then HSE06, in VASP, 2 runs (169 atoms): 4,204 to 4,351 s each on 16 vCPUs (AMD EPYC).", "LAK ground state, with core levels and field gradients, in VASP (169 atoms): 916 s on 16 vCPUs (AMD EPYC).", "HSE06 ground state, with core levels and field gradients, in VASP (169 atoms): 2,880 s on 16 vCPUs (Intel Xeon)."]}